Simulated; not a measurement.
{"property": "XPS core-level shifts at a defect", "host": "zinc-blende GaP", "formula": "GaP", "space_group": "F-43m", "defect": "O on a site of P next to Zn on a site of Ga", "symbol": "O_P–Zn_Ga(0)", "charge": 0, "series": ["Core-level shifts of O in zinc-blende GaP", "Core-level shifts of Zn in zinc-blende GaP", "Core-level shifts of the host's atoms around a guest on a site of P next to Zn on a site of Ga in zinc-blende GaP"], "method": "Every value is calculated by DFT, and not measured, in the plane-wave PAW program VASP 6.6.1. The cell has 216 sites, on a lattice from r²SCAN in our DFT code, with one mean-value k-point, a cutoff of 410 eV, a finer grid for the density than usual and the PAW files Ga_GW, O, P_GW and Zn. The start is the lowest state of this charge in an earlier search of many sites, shapes and spins, in r²SCAN and HSE06. Its relaxation is in the meta-GGA r²SCAN, as a closed shell. That state's bonds, charges and core levels are used to choose at most three atoms, within 5.5 Å of the defect. On that structure, r²SCAN, the screened hybrid HSE06 and the GGA PBEsol give each one's binding energy as the difference of two total energies (ΔSCF), without and with a whole core hole. Its electron leaves the cell, the valence electrons relax, and the atoms and the other core electrons are held. The hole has no spin, and there is no spin–orbit coupling. Such an energy holds a constant of the PAW file, so only its shift is given, from a reference in the same supercell. Our own code aligns each cell with the perfect one by its far atoms' core levels, and takes out the potential of a charged defect's images, as Kumagai and Oba's point charges (Phys. Rev. B 89, 195205) in the crystal's calculated static permittivity. Bader charges are from critic2, with the smooth valence density summed in the whole density's basins, so they can differ from all-electron ones. The warm-ups start from neutral atoms' density, which in a charged cell draws a harmless warning from VASP's mixer (BRMIX).", "definitions": "A positive shift is to a higher binding energy. It's that between two peaks of one sample, with one Fermi level, in the limit of few defects. A defect that moves the Fermi level also moves all the peaks together, which isn't counted. A charged defect's own potential is counted, with no screening by free carriers or by a nearby defect of the other sign. The initial-state part is from the Kohn–Sham core level in the ground state, and the screening part is the rest, which is negative where the electrons screen the hole better than at the reference. The final state is the one that an SCF with a closed shell reached, and there are no satellites, widths or intensities. Few atoms lie beside a dilute defect, so a shift doesn't show that its peak could be seen. A small v is a vacancy.", "lab_check": "This method missed its lab check, whose mark was a mean miss of 25%. On 36 shifts of a host's atom with one or two known bonds changed, r²SCAN's mean miss was 0.63 eV, or 56% of the measured shifts' mean size (59% in HSE06 and 52% in PBEsol). Of the 34 that were measured at 0.3 eV or more, it gave 33 the right sign and 1 almost no shift, but it gave the smaller shift of Si–H in silicon the wrong sign. All are lines of O, C, Si, Ge or As, so no metal's line was checked, and none was measured at a lone defect in a bulk crystal. They are of the same bond at a surface, at an interface or in a film, where its strain, screening and charge differ. Our shift was too large in 13 of the 14 where our defect was charged (mostly O–H), and too small in 15 of the 22 where it was neutral. On 6 shifts between two forms of a guest, mostly in heavily doped or implanted samples, r²SCAN's mean miss was 2.55 eV (89%), with every sign right. Most of that miss is from two shifts in SiO₂ between forms of opposite charge, which it made about 2.5 times too large.", "known_error": "In our tests in r²SCAN, a cell about twice as large moved 35 shifts at 16 charged defects by a mean 0.02 eV (1.5% of their mean size) and at most 0.08, and 12 shifts at 6 neutral ones by a mean 0.04 eV (6%) and at most 0.15, at a deep defect in silicon. A cutoff of 600 eV with harder PAW files for the light elements moved 20 shifts by a mean 0.01 eV (0.7%). Like atoms' core levels in the perfect cells differ by up to 0.04 eV, and mostly by under 0.01, so a shift of under 0.1 eV means little. Searching 61 defects again, with three times the random moves, found a lower state at 7 of their 183 stable charges (4%).", "notes": ["With one k-point, atoms that should be alike beside a deep defect in silicon can differ in their places and shifts, and the most shifted of them is the one given. This host has shown the same error.", "In our tests on a few gas molecules, the frozen core of this PAW file for P made P 2p shifts about 8% larger than all-electron ΔSCF's in PySCF."], "lines": [{"line": "O 1s", "atom": "O1", "which": "the defect's own O", "neighbours_in_r²SCAN": "3 Ga at 2.01 Å", "Bader_charge_in_r²SCAN_e": -1.17, "against": "the line of O_P(+1) in the same crystal", "shift_eV": {"r²SCAN": -0.25, "HSE06": -0.26, "PBEsol": -0.25}, "agreement_between_methods": "The three methods agree on the sign. They span 0.01 eV, or 4% of their mean size.", "parts_in_r²SCAN_eV": {"initial_state": -0.33, "screening": 0.08}, "alignment_and_images_included_in_r²SCAN_eV": -0.22, "reference_sites_in_r²SCAN": [{"neighbours": "3 Ga at 2.02 to 2.03 Å", "Bader_charge_e": -1.18}]}, {"line": "Zn 2p", "atom": "Zn2", "which": "the defect's own Zn", "neighbours_in_r²SCAN": "3 P at 2.29 Å", "Bader_charge_in_r²SCAN_e": 0.63, "against": "the line of Zn_Ga(-1) in the same crystal", "shift_eV": {"r²SCAN": 0.92, "HSE06": 0.95, "PBEsol": 0.81}, "agreement_between_methods": "The three methods agree on the sign. They span 0.14 eV, or 16% of their mean size.", "parts_in_r²SCAN_eV": {"initial_state": 0.71, "screening": 0.21}, "alignment_and_images_included_in_r²SCAN_eV": 0.17, "reference_sites_in_r²SCAN": [{"neighbours": "4 P at 2.35 Å", "Bader_charge_e": 0.63}]}, {"line": "P 2p", "atom": "P8", "which": "the P whose bonds the defect changes most, or one of several such, which is on or near a site of its own, 2.3 Å from the nearest part of the defect", "neighbours_in_r²SCAN": "1 Zn at 2.29 Å and 3 Ga at 2.34 to 2.36 Å", "Bader_charge_in_r²SCAN_e": -0.81, "against": "the line of P in the perfect crystal", "shift_eV": {"r²SCAN": -0.24, "HSE06": -0.26, "PBEsol": -0.22}, "agreement_between_methods": "The three methods agree on the sign. They span 0.04 eV, or 17% of their mean size.", "parts_in_r²SCAN_eV": {"initial_state": -0.28, "screening": 0.04}, "alignment_and_images_included_in_r²SCAN_eV": -0.06, "reference_sites_in_r²SCAN": [{"neighbours": "4 Ga at 2.36 Å", "Bader_charge_e": -0.8}]}], "structure_in_r²SCAN": {"shape": "One O lies 0.43 Å from a 4-fold site of P, with 3 Ga at 2.01 Å. One Zn lies 0.36 Å from a 4-fold site of Ga, with 3 P at 2.29 Å. Those two atoms are 3.15 Å apart.", "largest_force_eV_per_Å": 0.03, "triplet_above_the_closed_shell_at_this_structure_and_k_point_eV": 1.86, "nearest_and_most_shifted_atoms": {"columns": "atom, x, y and z (Å from the defect's middle), Bader charge (e), and initial-state shift (eV; Ga 2p, O 1s, P 2p and Zn 2p) from its own site in the perfect crystal, or for one of the defect's own atoms from its reference. The initial-state shifts of Ga are rough here, with the d shell frozen, which has moved them by up to 0.6 eV, or more than their size", "rows": ["O1 -0.909 -0.910 0.910 -1.17 -0.33", "Zn2 0.909 0.910 -0.910 +0.63 +0.71", "Ga3 0.493 -1.931 1.931 +1.01 +0.65", "Ga4 -1.931 -1.930 -0.493 +1.01 +0.65", "Ga5 -1.931 0.493 1.930 +1.01 +0.66", "P6 2.078 -0.678 -2.079 -0.81 -0.28", "P7 2.078 2.079 0.678 -0.81 -0.28", "P8 -0.679 2.079 -2.079 -0.81 -0.28", "P9 -0.694 -3.376 3.376 -0.80 +0.02", "P10 -3.376 -3.375 0.694 -0.80 +0.02", "P11 -3.376 -0.694 3.376 -0.80 +0.02", "Ga12 0.691 3.435 -3.434 +0.80 -0.07", "Ga13 3.434 0.692 -3.435 +0.79 -0.07", "Ga14 3.434 3.435 -0.692 +0.79 -0.07", "P15 1.983 -0.652 3.307 -0.80 +0.08", "P16 1.983 -3.306 0.652 -0.80 +0.08", "Ga17 -2.014 0.714 -3.424 +0.80 -0.10", "Ga18 -2.014 3.424 -0.714 +0.80 -0.10"]}, "references": {"O_P(+1)": "One O lies 0.39 Å from a 4-fold site of P, with 3 Ga at 2.02 to 2.03 Å.", "Zn_Ga(-1)": "One Zn lies on a 4-fold site of Ga, with 4 P at 2.35 Å."}, "primitive_cell_Å": ["2.7260 -2.7260 0.0000", "-2.7260 0.0000 -2.7260", "2.7260 2.7260 0.0000"], "supercell_matrix": [[-3, -6, -3], [-3, 0, 3], [-3, 0, -3]], "nearest_image_Å": 16.4}, "run_times": ["r²SCAN relaxation in VASP, with core levels and a triplet's single point, 3 runs (216 atoms): 812 to 2,484 s each on 16 vCPUs (AMD EPYC).", "r²SCAN relaxation of the perfect cell in VASP, with core levels (216 atoms): 505 s on 16 vCPUs (AMD EPYC).", "r²SCAN single point in VASP, and its Bader charges in critic2, 4 runs (216 atoms): 823 to 1,054 s each on 16 vCPUs (AMD EPYC, Intel Xeon).", "r²SCAN single points without a core hole and with each, in VASP, from a semilocal warm-up, 4 runs (216 atoms): 890 to 2,550 s each on 16 vCPUs (AMD EPYC, Intel Xeon).", "HSE06 single point without a core hole, in VASP, from a semilocal warm-up, 4 runs (216 atoms): 2,107 to 3,179 s each on 16 vCPUs (AMD EPYC, Intel Xeon).", "HSE06 single point with a core hole, in VASP, from a semilocal warm-up, 6 runs (216 atoms): 1,199 to 2,580 s each on 16 vCPUs (AMD EPYC, Intel Xeon).", "PBEsol single points without a core hole and with each, in VASP, from a semilocal warm-up, 4 runs (216 atoms): 453 to 1,444 s each on 16 vCPUs (AMD EPYC).", "PBEsol single point without a core hole, in VASP, from a semilocal warm-up (216 atoms): 176 s on 16 vCPUs (Intel Xeon)."]}